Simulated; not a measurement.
{"formula": "Cs2O", "space_group": "R-3m", "property": "point defect", "of": {"defect": "interstitial O"}, "method": {"name": "r²SCAN+rVV10 supercell at one k-point, searched from several starting structures in PBEsol, corrected for its size, and set against HSE06's band edges", "program": "VASP 6.6.1, with our DFT code for the band edges and the permittivity, and pydefect 0.10.1 for the correction"}, "notes": ["Charges from 0 to −2 were calculated, in a supercell of 48 atoms whose images lie 11.5 Å apart. There, at one mean-value k-point, away from Γ, VASP relaxed 13 defect structures with PBEsol, and then, with r²SCAN+rVV10, the best at each charge that the defect held. A relaxation stops, often at its first step in the second functional, once it is predicted to gain under 4 meV more in the first or 8 meV in the second, and that gain is counted. One that runs out of steps may have up to 50 meV left. The size correction (after Kumagai and Oba) uses a static permittivity of 5.5 to 13.6 by axis.", "The remaining notes are on the crystal's structure and ground state.", "The gap in r²SCAN+rVV10 is typically 20 to 30% too narrow, by our tests."], "caution": "Some of these results are doubtful; see the notes after them.", "structure": {"cell": {"a": 4.132, "c": 19.421}, "sites": [["Cs", "6c", 0, 0, 0.2553], ["O", "3a", 0, 0, 0]], "relaxed_in": "r²SCAN+rVV10", "starting_structure": "a measured one from the Crystallography Open Database"}, "values": {"host_band_gap_eV": 2.26, "stable_charges": [0, -1, -2], "further_charges_may_be_stable": true, "transition_levels": [{"charges": "0/-1", "above_valence_band_eV": 1.67, "below_conduction_band_eV": 0.6}, {"charges": "-1/-2", "above_valence_band_eV": 1.75, "below_conduction_band_eV": 0.52}], "formation_energy_with_fermi_level_at_valence_band_top_eV": {"0": 0.29, "-1": 1.96, "-2": 3.7}, "formation_energy_with_fermi_level_in_mid_gap_eV": 0.29, "growth_for_these_energies": {"favours_the_defect": "most", "chemical_potentials_from_elements_at_0_K_eV": {"O": -1.31}, "in_equilibrium_with": ["solid Cs₂O₂ from the Materials Project"]}, "opposite_growth": {"chemical_potentials_from_elements_at_0_K_eV": {"O": -3.41}, "in_equilibrium_with": ["solid Cs₁₁O₃ from the Materials Project"], "adds_to_formation_energy_eV": 2.1}, "unpaired_electrons": {"0": 0, "-1": 1, "-2": 0}, "capture_of_a_carrier": {"charge_before": -1, "captures": "hole", "zero_phonon_line_eV": 1.67, "relaxation_energy_eV": 1.49, "mean_phonon_energy_meV": null, "huang_rhys_factor": null, "classical_barrier_to_nonradiative_capture_eV": null, "emission_peak_if_radiative_eV": null, "emission_width_at_300_K_eV": null}}, "ground_state": {"method": "r²SCAN+rVV10", "program": "our DFT code", "energy_above_hull_meV_per_atom": 0, "magnetic_order": "none"}, "notes_on_the_results": {"notes": ["Aligned by the mean electrostatic potential, HSE06's valence-band top lies 0.58 eV below r²SCAN+rVV10's, and its conduction-band bottom 0.12 eV above r²SCAN+rVV10's, whose gap is 1.57 eV with the supercell's settings. Unless it is said below, a deep level stays put while those edges move, so its depth changes by that edge's shift.", "At a charge of −2, it has 6 Cs at 2.86 Å. At a charge of −1, with one unpaired electron and 59% of the atoms' spin on one O, it has 6 Cs at 2.93 Å. At a charge of 0, it has 1 O at 1.48 Å, and one O atom has moved 0.7 Å away from it.", "From its element at 0 K, whatever else that would form, it costs 1.31 eV less.", "At a charge of −1 the defect can capture a hole from the valence-band top, which frees 1.67 eV. The atoms then rearrange, by 27.6 amu^½ Å in mass-weighted distance, and give 1.49 eV to phonons, so the emission peaks at 0.18 eV. Of that relaxation, 0.16 eV is the correction for the cell's size, mostly for the ions' polarisation beyond it. The motion and its forces are only those within the cell. An atom moves by 1.5 Å or more, so that distance is too long if a like site lies nearer. By the forces that set off that motion, the phonons' mean energy is 2 meV, and so the Huang–Rhys factor is 633. That makes the band 0.14 eV wide at half its height in the cold, and 0.65 eV at 300 K. The two states' parabolas cross 0.01 eV up, which is the classical barrier to capture without light. Any error in HSE06's gap passes into these energies. One pair of parabolas doesn't describe so long a move, so the phonons' energy, the Huang–Rhys factor and the barrier can't be trusted. By these energies so much of what the capture frees goes to phonons that it would hardly give light, so its peak and width are only for information. The hole is taken from its band's edge, though by this method it first traps itself in this crystal, by 0.23 eV, which would lower the zero-phonon line by as much. In our tests in GaN, this method's emission peaks were 0.15 to 0.9 eV too low.", "No run was made at a positive charge, since the search stops where PBEsol shows no level of the defect's own for more holes, so such a state isn't ruled out.", "O₂ is taken as no richer than at 1000 K and 1 bar, and all else is at 0 K. With the Fermi level less than 0.41 eV below the conduction-band bottom its energy is below zero, so it would form until it had pushed the Fermi level back.", "The charge −1 is stable by only 0.04 eV, which is within this method's error, so it may not be stable at all. Each charge's spin was chosen at a k-point that splits degenerate levels, and in PBEsol unless another came close there, so a higher one may be the true one. Only the nearest neighbours are listed, so longer bonds may be left out."], "on_the_method": {"known_error": "This sort of defect wasn't checked systematically, but donors' levels deeper than 0.1 eV were 0.4 eV from measured ones on average, and anion vacancies' 0.6 eV; formation energies were 0.5 eV off for Schottky and Frenkel pairs, nearly all in halides, and a like calculation of neutral oxygen vacancies was 0.8 eV off."}}, "run_times": {"this_property": ["Our DFT code, r²SCAN single point, 2 runs (3 atoms): 4 s (108 k-points) and 6 s (500 k-points) on 4 vCPUs (AMD EPYC).", "Our DFT code, r²SCAN single point with band energies, 3 runs (3 atoms, 108 k-points): from 4 s (bands at 11 k-points) to 5 s (bands at 19 k-points) on 4 vCPUs (AMD EPYC), summing to 14 s.", "Our DFT code, HSE06 single point with band energies (3 atoms, 108 k-points, bands at 1 k-point): 6 s on 16 vCPUs (AMD EPYC).", "Our DFT code, r²SCAN single point with band energies (3 atoms, 196 k-points, bands at 4 k-points): 3 s on 4 vCPUs (AMD EPYC 9R45).", "Our DFT code, r²SCAN DFPT Γ-point phonons, permittivity and Born charges with their ground state (3 atoms, 196 k-points, further k-points of its own for the field's response): 29 s on 4 vCPUs (Intel Xeon Platinum 8488C).", "pydefect, finite-size charge corrections, 8 runs: 2 to 3 s each on 4 vCPUs (Intel Xeon), summing to 18 s.", "Its runs, timed or not, include those on the perfect crystal, and any on an element, but not those behind its hull of competing phases."]}}